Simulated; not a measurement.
{"formula": "Eu2Cu5Al5", "space_group": "Pmmm", "property": "Bader charges", "method": {"name": "r²SCAN, with Bader's analysis of the density", "program": "our DFT code", "known_error": "In our tests on over 100 crystals, our DFT code's and VASP's mean charges of an element differed by 0.01 e in the median, and by about 0.3 e at most, in perchlorates, where our DFT code's match a calculation with all the electrons."}, "notes": ["Sites are numbered by element in the order of the structure's list, and are given only where an element's atoms differ by 0.05 e or more.", "A Bader charge is not an oxidation state: in a salt it's usually smaller, and in an alloy it also counts how the atoms share the space.", "Our own script averages the atoms' charges, and gives any maximum of the density on a bond between two like atoms of a non-metal or metalloid to those atoms.", "Electrons between the atoms, as in an electride, count as an atom's unless the density has a maximum there.", "The remaining notes are on the crystal's structure and ground state.", "r²SCAN puts Eu's filled 4f levels too high, which narrows the gap of a compound of divalent Eu or closes it, and its volume can be 5% too small. It also binds trivalent Eu too weakly, by about 0.6 eV for each Eu atom beyond its usual error, in our test against measurement.", "r²SCAN can choose the wrong magnetic order in a metal."], "structure": {"cell": {"a": 4.117, "b": 5.361, "c": 9.131}, "sites": [["Eu", "1a", 0, 0, 0], ["Eu", "1g", 0, 0.5, 0.5], ["Cu", "1d", 0.5, 0, 0.5], ["Cu", "2q", 0, 0, 0.3376], ["Cu", "2r", 0, 0.5, 0.1668], ["Al", "1f", 0.5, 0.5, 0], ["Al", "4v", 0.5, 0.249, 0.2602]], "relaxed_in": "r²SCAN", "starting_structure": "a guess, made by putting other elements into another crystal's structure, and relaxing or resizing it with learned potentials"}, "values": {"mean_charges_e": {"Eu": 1.29, "Cu": -1.16, "Al": 0.64}, "charges_of_unlike_sites_e": {"Cu1": -0.9, "Cu2": -1.02, "Cu3": -1.42, "Al1": 0.52, "Al2": 0.67}, "mean_basin_volumes_Å3": {"Eu": 18.9, "Cu": 18.7, "Al": 14.0}}, "ground_state": {"method": "r²SCAN", "program": "our DFT code", "energy_above_hull_meV_per_atom": 0, "magnetic_order": "antiferromagnetic"}, "run_times": {"this_property": ["Our DFT code, r²SCAN single point with Bader charges (24 atoms, 224 k-points, spin-polarised): 1.8 min on 16 vCPUs (Intel Xeon)."]}}